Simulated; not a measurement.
{"material": "amorphous Al₀.₉P₀.₁O₁.₆ on GaN", "family": "amorphous insulators on GaN and silicon carbide", "design": {"channel": "GaN", "host": "Al", "guest": "P", "share": 0.1, "nitrogen": 0}, "what": "band alignment of amorphous Al₀.₉P₀.₁O₁.₆ on GaN(0001)", "method": "The line-up is the mean of 10 stacks in r²SCAN, and the insulator's edges are the median of 6 vibrating cells in dielectric-dependent PBE0. All were quenched with the learned potential PET-MAD. The channel's edges are HSE06's, with spin–orbit coupling. The code is our DFT code, but for the channel's lattice and spin–orbit shift and the permittivity, which are VASP's. The interfaces are abrupt, with no interlayer. A stack has a gap if r²SCAN gives it over 0.3 eV at its one k-point. The others are averaged in, and the barriers are unsound if they are the majority. VASP is version 6.6.1, in our patched build r9 for the channel, and our patched build r10 for the permittivity. Stacks and cells of the glass are tested by their structures, with limits of our own, and those that fail are left out of the means. A stack fails if no chain of bonds leads through its insulator, if it holds a molecule of N₂, or if it partly crystallised. A cell of the glass fails for either of the last two reasons, and also counts as partly crystallised if neighbouring cations' bond-order vectors q₆ overlap by over 0.5 on average. One with a bond between two anions is also run in r²SCAN on 2×2×2 k-points, and fails unless it has a gap of at least 0.5 eV there. Any that fail several tests are counted under only one. The method's own check against measurements was made without these tests. PET-MAD gives forces in two ways, as the gradient of its energy and by a quicker direct prediction, which needn't agree with it. The glass alone was quenched with the gradient. The stacks, and the glasses in the method's own check against measurements, were quenched with the direct forces. On average, the middles of the stacks' films are 97% as dense as the glass. The optical permittivity is from r²SCAN in VASP.", "check_against_measurements": {"summary": "Barriers for holes were compared with 18 photoemission values from three groups, mostly of simple oxides on GaN. A change of insulator within one group's values was 0.63 eV off, against 1.03 eV for predicting no change, but among the metal oxides alone it was hardly better than predicting no change. Barriers for electrons failed the same check (1.6 eV off, no better than no change), and oxynitrides, the interface's own dipole and the other properties are unchecked.", "properties": {"barrier for holes": {"bar": "missed, with an error in a change of 0.63 eV, where 0.5 was allowed and predicting no change gives 1.03", "least_change_taken_as_resolved": "0.65 eV"}}, "failed": {"barrier for electrons": "an error in a change of 1.63 eV, against a bar of 0.50 and 1.60 for predicting no change"}}, "known_limit": "Against 12 measured cases on GaN and SiC, ten of this method's conduction edges were within about 0.8 eV, as often high as low. MgO's was about 3 eV too low, and that of an oxide of Al and Ti 1.5 eV too high. So a change in the barrier for electrons between insulators was no better than predicting none.", "caveats": ["By our own rule, a cell is partly crystallised if its cations' strongest Bragg peak is over half a perfect crystal's. Glassy ones have 0.15 to 0.4 of it, and some lie between.", "The hybrid's gaps of these glasses can miss those of real films by about 2 eV either way. Silica's is 9.9 eV against a measured 8.9 (Afanas'ev and Stesmans, 2000), and MgO's barriers on GaN are 2.3 eV for holes and 0.1 for electrons, against a measured 1.2 and 2.8 (Supardan and colleagues, 2019)."], "against_photoemission": "This very pair wasn't compared. In the check's Al₂O₃ on GaN, the insulator's conduction edge over the channel's valence edge is 0.13 eV above the median of 3 series of measurements (whose values span 0.8 eV), and the barrier for holes is within 0.1 eV of the median of 2 series of measurements (whose values span 0.8 eV). This design may miss by another amount.", "percent_of_stacks_with_a_gap": 90.0, "channel_gap_ev": 3.154, "values": {"electron_barrier_ev": 2.935, "hole_barrier_ev": 1.52, "insulator_gap_ev": 7.609, "density_g_cm3": 2.654, "optical_permittivity": 2.449}, "standard_errors_of_sampling": {"electron_barrier_ev": 0.165, "hole_barrier_ev": 0.176, "insulator_gap_ev": 0.077, "density_g_cm3": 0.021, "optical_permittivity": 0.016}, "tests_of_the_structures": {"stacks": {"calculated": 10, "passed": 10}, "cells_of_the_glass": {"calculated": 6, "passed": 6}}, "definitions": "The barrier for holes is the channel's valence edge less the insulator's, and that for electrons is the insulator's conduction edge less the channel's. By our own rule, the glass's valence edge passes over one filled level for every 20 anions, which in oxides usually puts it 0.2 to 0.7 eV under the highest, and with nitrogen can put it further. Its conduction edge passes over up to as many empty levels that are spread over fewer than ten atoms.", "run_times": ["r²SCAN and HSE06 on the channel's crystal in our DFT code (4 atoms): 11 s on 16 vCPUs (Intel Xeon).", "melt and quench of the insulator on the channel with PET-MAD, 10 runs (307 atoms): 667 to 1,964 s each on 16 vCPUs (AMD EPYC, Intel Xeon).", "r²SCAN relaxation of the stack in our DFT code, 10 runs (397 atoms): 313 to 901 s each on 16 vCPUs (AMD EPYC, Intel Xeon).", "melt, quench and vibrations of the glass with PET-MAD, on its energy's gradient, 6 runs (125 atoms): 3,792 to 4,442 s each on 4 vCPUs (AMD EPYC).", "r²SCAN relaxation of the glass in our DFT code, 6 runs (125 atoms): 90 to 235 s each on 16 vCPUs (AMD EPYC, Intel Xeon).", "levels of the glass in our DFT code, once with HSE06 and twice with dielectric-dependent PBE0, 6 runs (125 atoms): 140 to 369 s each on 16 vCPUs (AMD EPYC, Intel Xeon)."]}